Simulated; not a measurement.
{"formula": "InGa3P4", "space_group": "P-43m", "property": "point defect", "of": {"defect": "In on Ga's site"}, "method": {"name": "HSE06 supercell at one k-point, with the atoms held where r²SCAN left them after a search in PBEsol, and corrected for its size", "program": "VASP 6.6.1, with our DFT code for the band gap and the permittivities, and pydefect 0.10.1 for the correction", "known_error": "This sort of defect wasn't checked systematically, but donors' levels deeper than 0.1 eV were 0.3 eV from measured ones on average, and anion vacancies' 0.5 eV."}, "notes": ["Charges from +2 to −2 were calculated, in a supercell of 48 atoms whose images lie 9.6 Å apart. There, at one mean-value k-point, away from Γ, VASP relaxed twelve defect structures with PBEsol, and then, with r²SCAN, the best at each charge that the defect held. A relaxation stops, often at its first step in the second functional, once it is predicted to gain under 4 meV more in the first or 8 meV in the second, and that gain is counted. One that runs out of steps may have up to 50 meV left. The size correction (after Kumagai and Oba) uses a static permittivity of 11.9.", "VASP then ran HSE06 on one of the defect's structures and on the perfect cell, with the atoms held. Those are the states that were stable in r²SCAN or might become so, and the hybrid hasn't tested any other charge. The valence-band top is the perfect cell's highest level, moved by r²SCAN's step from its k-point to the true top, and the gap of 2.0 eV is HSE06's by our DFT code.", "An electron that might trap itself beside it wasn't sought. Only the nearest neighbours are listed, so longer bonds may be left out.", "The remaining notes are on the crystal's structure and ground state.", "The gap in r²SCAN is typically 20 to 30% too narrow, by our tests."], "values": {"host_band_gap_eV": 2.04, "stable_charges": [0], "transition_levels": []}, "structure": {"cell": {"a": 5.566}, "sites": [["In", "1a", 0, 0, 0], ["Ga", "3c", 0, 0.5, 0.5], ["P", "4e", 0.2602, 0.2602, 0.2602]], "relaxed_in": "r²SCAN", "starting_structure": "an ordered model of a disordered alloy, made by putting other elements into a structure from the Materials Project or the Crystallography Open Database and relaxing it with the learned potential PET-OMat"}, "ground_state": {"method": "r²SCAN", "program": "our DFT code", "energy_above_hull_meV_per_atom": 25, "magnetic_order": "none"}, "repeats": [{"of": "the study of a defect in HSE06", "report": ["Our DFT code repeated one HSE06 run for each charge that counts, on the structure that was picked from VASP's runs, with its own PAW files. Counting from the valence-band top, it has no level in the gap. VASP's values are in brackets. The gap, the step from the supercell's k-point to the true valence-band top and the permittivity weren't repeated. Our DFT code's orbitals weren't examined, so VASP's runs decide which states count.", "VASP finds no donor level, and the states that our DFT code repeated give none. VASP finds no acceptor level, and the states that our DFT code repeated give none."], "run_times": {"this_calculation": ["Our DFT code, HSE06 single point, 2 runs (48 atoms, 1 k-point): 32 to 35 s each on 16 vCPUs (AMD EPYC).", "Our DFT code, r²SCAN single point with band energies (8 atoms, 108 k-points, bands at 26 k-points): 8 s on 4 vCPUs (AMD EPYC).", "Together these used 18 vCPU-minutes."]}}], "notes_on_the_results": {"notes": ["The defect is neutral at every Fermi level, with no level found in the gap. No positive state was found to be stable in the gap. No negative state was found to be stable in the gap.", "Counting from the valence-band top, the study from r²SCAN's energies, in the same gap, has no level in the gap.", "At a charge of 0, it has 4 P at 2.53 Å, where Ga had 4 P at 2.38 Å."]}, "run_times": {"this_property": ["Our DFT code, r²SCAN single point (8 atoms, 54 k-points): 6 s on 4 vCPUs (AMD EPYC).", "Our DFT code, HSE06 single point with band energies (8 atoms, 54 k-points, bands at 1 k-point): 13 s on 16 vCPUs (AMD EPYC).", "Our DFT code, r²SCAN single point with band energies (8 atoms, 108 k-points, bands at 4 k-points): 6 s on 4 vCPUs (AMD EPYC).", "Our DFT code, r²SCAN DFPT Γ-point phonons, permittivity and Born charges with their ground state (8 atoms, 5×5×5 k-mesh, 7×7×7 k-mesh for the density and further k-points of its own for the field's response): 20 s on 16 vCPUs (AMD EPYC).", "pydefect, finite-size charge corrections, 12 runs: 2 to 3 s each on 4 vCPUs, summing to 25 s.", "Its runs, timed or not, include those on the perfect crystal, and the semilocal search for the defect's structures."]}}